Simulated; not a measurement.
{"formula": "CaSn(PO4)2", "space_group": "P-3", "property": "refractive index and optical absorption", "method": {"name": "r²SCAN by independent particles, moved to HSE06's gap, without excitons, local fields, phonons or spin–orbit coupling", "program": "dft", "known_error": "In our tests on 54 crystals with direct gaps over 1.2 eV, it missed the refractive index measured below the gap by 3% on average, while Abbe numbers were about a quarter too high, and absorption near the edge was often only half the measured."}, "notes": ["The remaining notes are on the crystal's structure and ground state.", "The gap in r²SCAN is typically 20 to 30% too narrow, by our tests."], "caution": "The crystal's structure or ground state is in some doubt; see the notes after the results.", "structure": {"cell": {"a": 4.864, "c": 7.129}, "sites": [["Ca", "1a", 0, 0, 0], ["Sn", "1b", 0, 0, 0.5], ["P", "2d", "1/3", "2/3", 0.2448], ["O", "2d", "1/3", "2/3", 0.0342], ["O", "6g", 0.0607, 0.3452, 0.3171]], "relaxed_in": "r²SCAN", "starting_structure": "a calculated one from the Alexandria database"}, "values": {"refractive_index_at_long_wavelengths": 1.69, "electronic_permittivity": 2.86, "refractive_index_at_589_nm": 1.71, "refractive_index_at_589_nm_by_polarisation": {"across c": 1.69, "along c": 1.74}, "birefringence_at_long_wavelengths": 0.047, "birefringence_at_589_nm": 0.051, "abbe_number": 62, "onset_of_direct_absorption_at_1_per_μm_eV": 6.09, "onset_above_band_gap_eV": 0.33, "onset_of_direct_absorption_at_10_per_μm_eV": 6.78, "direct_absorption_at_589_nm_per_μm": 0, "efficiency_of_an_ideal_solar_cell_0.5_μm_thick_by_direct_absorption_percent": 0.0}, "ground_state": {"method": "r²SCAN", "program": "dft", "energy_above_hull_meV_per_atom": 64, "magnetic_order": "none"}, "notes_on_the_results": {"notes": ["Every transition is moved up by 1.15 eV, which makes the least direct gap 6.02 eV, as in HSE06. The band gap in HSE06 is 5.76 eV, and without phonons nothing is absorbed between the two.", "The transition across r²SCAN's least direct gap, at Γ, is weak: its Kane energy 2|p|²/m is 0.60 eV, as a mean over polarisations (0.90 across c and 0.00 along c). That is summed over the 2 transitions within about 0.03 eV of the lowest. The first transition at that point whose mean Kane energy is 1 eV or more lies 1.31 eV higher.", "Some polarisation reaches 1 per μm at 6.04 eV, and at 6.38 eV all of them do, a spread of 0.35 eV. By axis, it is first reached at 6.04 eV across c and 6.38 eV along c.", "Up to 13 eV, the mean ε₂, smoothed by 0.1 eV, has peaks of 0.92 at 6.9 eV, 1.9 at 7.7 eV, 2.7 at 8.7 eV and 3.4 at 12.5 eV.", "The onsets share the error of HSE06's gap. In our tests on crystals other than halides to which it gave 4 to 6 eV, HSE06 missed 14 measured band gaps by 0.4 eV on average, nearly always too narrow, and 28 edges of absorption by as much, either way.", "The remaining notes are on the crystal's structure and ground state.", "Another structure of this formula, one built by analogy with a form of SrSnP₂O₈, in space group C2/c, lies 63 meV per atom below the crystal."]}, "run_times": {"this_property": ["HSE06 single point with band energies (12 atoms, 36 k-points, bands at 3 k-points): 14 s on 16 vCPUs (Intel Xeon).", "r²SCAN single point with independent-particle optics (12 atoms, 150 k-points, 75-point k-mesh for the optics, 80 bands, k·p interpolation between the k-points): 26 s on 4 vCPUs (AMD EPYC).", "r²SCAN single point with independent-particle optics (12 atoms, 150 k-points, 1 k-point for the optics, 27 empty bands): 11 s on 4 vCPUs (AMD EPYC).", "Together these used 6.2 vCPU-minutes."]}}